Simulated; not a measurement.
{"formula": "CaYNi4Si4", "space_group": "P4/mmm", "property": "optical response and colour of a metal", "method": {"name": "r²SCAN", "program": "dft", "known_error": "In our tests on 21 metals, its reflectance near 633 nm missed the measured one by 4 percentage points in the median, but by 19 to 28 in copper, TiN and AuAl₂, and in an earlier test by 38 in VN."}, "notes": ["The spectrum is that of independent particles, without local fields or spin–orbit coupling. The free electrons' damping isn't calculated, but taken as 0.1 eV. The transitions between bands are smeared by 0.1 eV, and their lifetimes, which would smooth peaks and dips, are left out.", "A reflectance is a flat surface's at normal incidence, and the colour is that of its mirror reflection in daylight. They and ε are means over polarisations. The film is free-standing and has that mean ε, and the sunlight is AM1.5G. The sphere is far smaller than the wavelength, and a value for a range is a mean over photon energy.", "The lowest plasmon is taken as the first energy at which ε₁ rises through zero with an ε₂ under 2, or under 5 if that zero is sharp. The strongest peak of energy loss can lie far higher. Over 8 eV ε₁ often grazes zero, so the plasmon can be many eV wide, and another zero could have counted. Its energy hasn't been tested against measurement."], "structure": {"cell": {"a": 3.952, "c": 9.564}, "sites": [["Ca", "1a", 0, 0, 0], ["Y", "1d", 0.5, 0.5, 0.5], ["Ni", "4i", 0, 0.5, 0.2518], ["Si", "2g", 0, 0, 0.373], ["Si", "2h", 0.5, 0.5, 0.1317]], "relaxed_in": "r²SCAN", "starting_structure": "a calculated one, made by putting other elements into a structure from the Materials Project or the Crystallography Open Database and relaxing it with the learned potential PET-OMat"}, "values": {"unscreened_plasma_energy_of_free_electrons_eV": 4.82, "polarisation_of_plasmon_and_onset": "none, as they are those of the mean ε", "lowest_plasmon_eV": 17.28, "interband_onset_eV": null, "reflectance_percent": {"450 nm": 38, "550 nm": 39, "633 nm": 52, "650 nm": 54}, "permittivity_at_633_nm": {"ε1": -3.2, "ε2": 8.9}, "interband_ε2": {"0.5 eV": 66, "0.75 eV": 44, "1 eV": 28, "1.25 eV": 16, "1.5 eV": 12, "2 eV": 8.4, "3 eV": 8.7, "5 eV": 7.3}, "plasmonic_quality_−ε1/ε2_at_633_nm": 0.37, "colour_CIELAB": {"L*": 71, "a*": 7, "b*": 4, "C*": 8}, "sunlight_absorbed_by_an_opaque_piece_percent": 40, "daylight_through_a_10_nm_film_percent": 44, "width_of_hyperbolic_range_eV": 0.0, "absorption_of_a_small_sphere_in_water_um2_per_um3": {"400 to 700 nm": 25, "700 to 1350 nm": 6.7}, "mean_interband_ε2_from_800_to_2500_nm": 30}, "ground_state": {"method": "r²SCAN", "program": "dft", "energy_above_hull_meV_per_atom": 2, "magnetic_order": "none"}, "notes_on_the_results": {"notes": ["The mean ε₁ first rises through zero at 2.24 eV, but with an ε₂ of 8.7 that is too damped to count as a plasmon. The lowest zero that is sharp, or has little loss, is the plasmon at 17.28 eV.", "The mean ε₂ of the transitions between bands is already over 1 at 0.3 eV, the lowest energy that is looked at, so no onset is given. A clear window, in which it stays under 1 just above the plasmon, is looked for only where the plasmon lies under 5 eV.", "At 633 nm, by axis, ε is −2.4 + 11i across c and −4.9 + 5.2i along c. Depending on the polarisation, it reflects 49% across c and 59% along c, a contrast of 10 points.", "Between 0.5 and 5 eV, a small sphere of it in water absorbs with its most prominent peak at 2.05 eV, where its cross-section for each volume is 28 μm² per μm³ and ε is −3.0 + 5.0i for the polarisation that absorbs most. By 5 eV that cross-section has risen further, to 50. The sphere's plasmon needs ε₁ near −3.5 and a small ε₂.", "From 2.47 eV to 2.79 eV, ε₁ is negative for one polarisation and positive for another, and that is the widest of several such stretches. But to count as hyperbolic it has to be larger in size than ε₂ in both, and no such range is 0.05 eV wide. Within that stretch it comes nearest at 2.64 eV, where ε is −1.0 + 9.9i across c and 3.4 + 7.5i along c."]}, "run_times": {"this_property": ["r²SCAN single point with independent-particle optics (10 atoms, 384 k-points, 76 empty bands, k·p interpolation between the k-points): 33 min on 4 vCPUs (AMD EPYC)."]}}